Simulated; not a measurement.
{"formula": "Ni4Ge3Si", "space_group": "Pm", "property": "plasma frequency and Fermi velocity", "method": {"name": "r²SCAN", "program": "The DFT code and BoltzTraP2 26.3.1", "known_error": "In our tests on 28 metals, its plasma frequencies missed the measured ones by 13% in the median and were mostly too high, most of all in the magnets Fe and FeSn, at 1.7 and 2.6 times the measured."}, "notes": ["BoltzTraP2 interpolated the bands from 1387 irreducible k-points. The sums over the Fermi surface are at 300 K, without spin–orbit coupling. The plasma frequency is Drude's, unscreened. All electrons are taken to have one mean free path λ, which isn't calculated. Correlations that make electrons heavier are left out."], "structure": {"cell": {"a": 5.279, "b": 3.407, "c": 5.758, "beta": 90.02}, "sites": [["Ni", "1a", 0, 0, 0], ["Ni", "1a", 0.4822, 0, 0.1147], ["Ni", "1b", 0.0057, 0.5, 0.6059], ["Ni", "1b", 0.4982, 0.5, 0.4858], ["Ge", "1a", 0.3107, 0, 0.7153], ["Ge", "1a", 0.811, 0, 0.3833], ["Ge", "1b", 0.6883, 0.5, 0.8887], ["Si", "1b", 0.1854, 0.5, 0.2183]], "relaxed_in": "r²SCAN", "starting_structure": "a calculated one from the Open Quantum Materials Database"}, "values": {"plasma_frequency_eV": 5.24, "rms_fermi_velocity_1e5_m_per_s": 7.11, "resistivity_times_mean_free_path_1e-16_ohm_m2": 13.2, "lowest_plasma_frequency_eV": 4.93, "highest_plasma_frequency_eV": 5.41, "resistivity_times_mean_free_path_along_best_axis_1e-16_ohm_m2": 11.5, "resistivity_times_mean_free_path_along_worst_axis_1e-16_ohm_m2": 15.7}, "ground_state": {"method": "r²SCAN", "program": "dft", "energy_above_hull_meV_per_atom": 21, "magnetic_order": "none"}, "notes_on_the_results": {"notes": ["The plasma frequency is 5.41 eV along b, 5.36 at 5° from a and 4.93 at 5° from the normal to the ab plane, with a root mean square of 5.24.", "The resistivity times λ is 11.5 × 10⁻¹⁶ Ω m² at 4° from a, 13.1 along b and 15.7 at 4° from the normal to the ab plane, with a harmonic mean of 13.2."]}, "run_times": {"this_property": ["r²SCAN single point with band energies, 5 runs (8 atoms, 432 k-points): from 11 s (bands at 200 k-points) to 32 s (bands at 1,387 k-points) on 16 vCPUs (AMD EPYC), summing to 94 s.", "BoltzTraP2, band interpolation and Boltzmann transport, 3 runs (8 atoms, 5 bands): from 8 s (200 irreducible k-points) to 15 s (1,387 irreducible k-points) on 4 vCPUs, summing to 32 s.", "Together these used 27 vCPU-minutes."]}}